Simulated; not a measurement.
{"series": "on several surfaces: SiH₄ binds at X–H and loses H as H₂", "what_changes": "the surface", "about": "These values are gathered from the members' own records, and the series may have further members that aren't given here. A pair of members is compared in the methods that have both. The methods disagree on it if two put it in opposite orders, each by more than any stated margin, and it's otherwise too close to tell if one is within that margin. Signs are counted likewise. A percentage is null where the mean size is within the margin. Agreement between methods doesn't show that they're right.", "quantities": [{"quantity": "the barrier from the lowest earlier minimum on the surface to the saddle, in eV", "methods_and_checks": [{"for": ["Si(100)-(2×1), with one H on each dimer atom"], "about": "Plane-wave PAW DFT on slabs in VASP 6.6.1, with no zero-point terms. A learned potential proposed the structures, r²SCAN+rVV10 converged them, and any other method is a single point on those. This sort of step hasn't been checked against measurements. Where 17 of our saddles' energies from the gas were set against experiments, mostly for small molecules on silicon and metals, r²SCAN+rVV10 was off by 0.38 eV on average (70% of their mean size), and too low in 16. On the same structures the error was 0.30 eV (55%) in rev-vdW-DF2, 0.28 eV (51%) in RPBE. These checks, and any counts of repeated searches, are from calculations in our DFT code, another code. On our DFT code's structures for 81 cases, VASP's barriers and energies differed from that code's by a mean 0.016 eV in r²SCAN+rVV10 (1.4% of their mean size), by 0.009 eV or less in HSE06-D3(BJ) and RPBE (under 1%), and by 0.031 eV in rev-vdW-DF2 (3%). In the 38 quickest of 64 cases that were repeated whole, r²SCAN+rVV10's values differed by a median 0.013 eV (1%). But three of those searches ended with another path or site, and had values up to fourfold, or 1.5 eV, apart. RPBE has no dispersion term, so can put a state that dispersion binds, as it does a large adsorbed molecule, far too high. The methods' agreement is therefore also counted without it. A value “on a cluster” is a hybrid's on the slab, corrected to the named method on a cluster that is cut from it, and so isn't independent of that hybrid's."}, {"for": ["amorphous InGaZnO₄ with 6.9 OH per nm²", "hydroxylated monoclinic HfO₂(-111), with 2.3 terminal OH and 2.3 bridging OH per nm²"], "about": "Plane-wave PAW DFT on slabs in VASP 6.6.1, with no zero-point terms. A learned potential proposed the structures, r²SCAN+rVV10 converged them, and any other method is a single point on those. This sort of step missed our check against measurements. Against 4 measured apparent activation energies, of silanes with silica's OH and of water with Al–CH₃, with zero-point terms added, r²SCAN+rVV10 was off by 0.27 eV on average (31% of their mean size), and too low in 2. On the same structures the error was 0.26 eV (30%) in HSE06-D3(BJ), 0.28 eV (33%) in rev-vdW-DF2, 0.48 eV (56%) in RPBE. Of 5 differences over 0.3 eV between those cases, r²SCAN+rVV10 had the right sign in 3, and was off by 0.45 eV (55%) on average. One reference was measured in supercritical CO₂, and one is our slope through two measured rates. No barrier of a metal precursor, or on a nitride, was checked. As a rough test of energies, one molecule's ligand exchanges in r²SCAN+rVV10 released this share of a whole cycle's measured heat, which includes the film's condensation: 72% for Al₂O₃. These checks, and any counts of repeated searches, are from calculations in our DFT code, another code. On our DFT code's structures for 81 cases, VASP's barriers and energies differed from that code's by a mean 0.016 eV in r²SCAN+rVV10 (1.4% of their mean size), by 0.009 eV or less in HSE06-D3(BJ) and RPBE (under 1%), and by 0.031 eV in rev-vdW-DF2 (3%). In the 38 quickest of 64 cases that were repeated whole, r²SCAN+rVV10's values differed by a median 0.013 eV (1%). But three of those searches ended with another path or site, and had values up to fourfold, or 1.5 eV, apart. RPBE has no dispersion term, so can put a state that dispersion binds, as it does a large adsorbed molecule, far too high. The methods' agreement is therefore also counted without it."}], "members": [{"member": "Si(100)-(2×1), with one H on each dimer atom", "r²SCAN+rVV10": 2.48, "CCSD(T) on a cluster": 2.93, "HSE06-D3(BJ)": 2.5, "rev-vdW-DF2": 2.41, "RPBE": 2.51, "ωB97M-V on a cluster": 2.85}, {"member": "amorphous InGaZnO₄ with 6.9 OH per nm²", "note": "It lies at whichever site of one amorphous patch its own search chose, so a difference from another member can be that of their sites.", "r²SCAN+rVV10": 0.8, "HSE06-D3(BJ)": 0.89, "rev-vdW-DF2": 0.87, "RPBE": 1.3}, {"member": "hydroxylated monoclinic HfO₂(-111), with 2.3 terminal OH and 2.3 bridging OH per nm²", "note": "Its own record lists a doubt. Its saddle is very loose, or another motion's.", "r²SCAN+rVV10": 0.58, "HSE06-D3(BJ)": 0.6, "rev-vdW-DF2": 0.58, "RPBE": 0.6}], "agreement": {"margin": 0.03, "all methods but CCSD(T) on a cluster and RPBE and ωB97M-V on a cluster": {"on_each_member's_sign": {"agree": 3, "disagree": 0}, "on_each_pair's_order": {"agree": 3, "disagree": 0}}, "all methods": {"on_each_member's_sign": {"agree": 3, "disagree": 0}, "on_each_pair's_order": {"agree": 3, "disagree": 0}}, "HSE06-D3(BJ) against r²SCAN+rVV10": {"on_each_member's_sign": {"agree": 3, "disagree": 0}, "on_each_pair's_order": {"agree": 3, "disagree": 0}, "mean_difference": 0.0433, "mean_absolute_difference_as_percent_of_the_mean_size": 3.4, "mean_absolute_difference_in_changes_between_members_as_percent_of_their_mean_size": 3.7}, "rev-vdW-DF2 against r²SCAN+rVV10": {"on_each_member's_sign": {"agree": 3, "disagree": 0}, "on_each_pair's_order": {"agree": 3, "disagree": 0}, "mean_difference": 0.0, "mean_absolute_difference_as_percent_of_the_mean_size": 3.6, "mean_absolute_difference_in_changes_between_members_as_percent_of_their_mean_size": 7.4}, "RPBE against r²SCAN+rVV10": {"on_each_member's_sign": {"agree": 3, "disagree": 0}, "on_each_pair's_order": {"agree": 3, "disagree": 0}, "mean_difference": 0.183, "mean_absolute_difference_as_percent_of_the_mean_size": 14.2, "mean_absolute_difference_in_changes_between_members_as_percent_of_their_mean_size": 25.3}}}, {"quantity": "the largest rise on the whole way from the reactants to the products, any desorption included, in eV", "methods_and_checks": [{"for": ["Si(100)-(2×1), with one H on each dimer atom"], "about": "Plane-wave PAW DFT on slabs in VASP 6.6.1, with no zero-point terms. A learned potential proposed the structures, r²SCAN+rVV10 converged them, and any other method is a single point on those. This sort of step hasn't been checked against measurements. Where 17 of our saddles' energies from the gas were set against experiments, mostly for small molecules on silicon and metals, r²SCAN+rVV10 was off by 0.38 eV on average (70% of their mean size), and too low in 16. On the same structures the error was 0.30 eV (55%) in rev-vdW-DF2, 0.28 eV (51%) in RPBE. These checks, and any counts of repeated searches, are from calculations in our DFT code, another code. On our DFT code's structures for 81 cases, VASP's barriers and energies differed from that code's by a mean 0.016 eV in r²SCAN+rVV10 (1.4% of their mean size), by 0.009 eV or less in HSE06-D3(BJ) and RPBE (under 1%), and by 0.031 eV in rev-vdW-DF2 (3%). In the 38 quickest of 64 cases that were repeated whole, r²SCAN+rVV10's values differed by a median 0.013 eV (1%). But three of those searches ended with another path or site, and had values up to fourfold, or 1.5 eV, apart. RPBE has no dispersion term, so can put a state that dispersion binds, as it does a large adsorbed molecule, far too high. The methods' agreement is therefore also counted without it. A value “on a cluster” is a hybrid's on the slab, corrected to the named method on a cluster that is cut from it, and so isn't independent of that hybrid's."}, {"for": ["amorphous InGaZnO₄ with 6.9 OH per nm²", "hydroxylated monoclinic HfO₂(-111), with 2.3 terminal OH and 2.3 bridging OH per nm²"], "about": "Plane-wave PAW DFT on slabs in VASP 6.6.1, with no zero-point terms. A learned potential proposed the structures, r²SCAN+rVV10 converged them, and any other method is a single point on those. This sort of step missed our check against measurements. Against 4 measured apparent activation energies, of silanes with silica's OH and of water with Al–CH₃, with zero-point terms added, r²SCAN+rVV10 was off by 0.27 eV on average (31% of their mean size), and too low in 2. On the same structures the error was 0.26 eV (30%) in HSE06-D3(BJ), 0.28 eV (33%) in rev-vdW-DF2, 0.48 eV (56%) in RPBE. Of 5 differences over 0.3 eV between those cases, r²SCAN+rVV10 had the right sign in 3, and was off by 0.45 eV (55%) on average. One reference was measured in supercritical CO₂, and one is our slope through two measured rates. No barrier of a metal precursor, or on a nitride, was checked. As a rough test of energies, one molecule's ligand exchanges in r²SCAN+rVV10 released this share of a whole cycle's measured heat, which includes the film's condensation: 72% for Al₂O₃. These checks, and any counts of repeated searches, are from calculations in our DFT code, another code. On our DFT code's structures for 81 cases, VASP's barriers and energies differed from that code's by a mean 0.016 eV in r²SCAN+rVV10 (1.4% of their mean size), by 0.009 eV or less in HSE06-D3(BJ) and RPBE (under 1%), and by 0.031 eV in rev-vdW-DF2 (3%). In the 38 quickest of 64 cases that were repeated whole, r²SCAN+rVV10's values differed by a median 0.013 eV (1%). But three of those searches ended with another path or site, and had values up to fourfold, or 1.5 eV, apart. RPBE has no dispersion term, so can put a state that dispersion binds, as it does a large adsorbed molecule, far too high. The methods' agreement is therefore also counted without it."}], "members": [{"member": "Si(100)-(2×1), with one H on each dimer atom", "r²SCAN+rVV10": 2.48, "CCSD(T) on a cluster": 2.93, "HSE06-D3(BJ)": 2.5, "rev-vdW-DF2": 2.41, "RPBE": 2.69, "ωB97M-V on a cluster": 2.85}, {"member": "amorphous InGaZnO₄ with 6.9 OH per nm²", "note": "It lies at whichever site of one amorphous patch its own search chose, so a difference from another member can be that of their sites.", "r²SCAN+rVV10": 0.8, "HSE06-D3(BJ)": 0.89, "rev-vdW-DF2": 0.87, "RPBE": 1.45}, {"member": "hydroxylated monoclinic HfO₂(-111), with 2.3 terminal OH and 2.3 bridging OH per nm²", "note": "Its own record lists a doubt. Its saddle is very loose, or another motion's.", "r²SCAN+rVV10": 0.58, "HSE06-D3(BJ)": 0.6, "rev-vdW-DF2": 0.58, "RPBE": 1.16}], "agreement": {"margin": 0.03, "all methods but CCSD(T) on a cluster and RPBE and ωB97M-V on a cluster": {"on_each_member's_sign": {"agree": 3, "disagree": 0}, "on_each_pair's_order": {"agree": 3, "disagree": 0}}, "all methods": {"on_each_member's_sign": {"agree": 3, "disagree": 0}, "on_each_pair's_order": {"agree": 3, "disagree": 0}}, "HSE06-D3(BJ) against r²SCAN+rVV10": {"on_each_member's_sign": {"agree": 3, "disagree": 0}, "on_each_pair's_order": {"agree": 3, "disagree": 0}, "mean_difference": 0.0433, "mean_absolute_difference_as_percent_of_the_mean_size": 3.4, "mean_absolute_difference_in_changes_between_members_as_percent_of_their_mean_size": 3.7}, "rev-vdW-DF2 against r²SCAN+rVV10": {"on_each_member's_sign": {"agree": 3, "disagree": 0}, "on_each_pair's_order": {"agree": 3, "disagree": 0}, "mean_difference": 0.0, "mean_absolute_difference_as_percent_of_the_mean_size": 3.6, "mean_absolute_difference_in_changes_between_members_as_percent_of_their_mean_size": 7.4}, "RPBE against r²SCAN+rVV10": {"on_each_member's_sign": {"agree": 3, "disagree": 0}, "on_each_pair's_order": {"agree": 3, "disagree": 0}, "mean_difference": 0.48, "mean_absolute_difference_as_percent_of_the_mean_size": 37.3, "mean_absolute_difference_in_changes_between_members_as_percent_of_their_mean_size": 23.2}}}, {"quantity": "the saddle's energy from the gas, in eV", "methods_and_checks": [{"for": ["Si(100)-(2×1), with one H on each dimer atom"], "about": "Plane-wave PAW DFT on slabs in VASP 6.6.1, with no zero-point terms. A learned potential proposed the structures, r²SCAN+rVV10 converged them, and any other method is a single point on those. This sort of step hasn't been checked against measurements. Where 17 of our saddles' energies from the gas were set against experiments, mostly for small molecules on silicon and metals, r²SCAN+rVV10 was off by 0.38 eV on average (70% of their mean size), and too low in 16. On the same structures the error was 0.30 eV (55%) in rev-vdW-DF2, 0.28 eV (51%) in RPBE. These checks, and any counts of repeated searches, are from calculations in our DFT code, another code. On our DFT code's structures for 81 cases, VASP's barriers and energies differed from that code's by a mean 0.016 eV in r²SCAN+rVV10 (1.4% of their mean size), by 0.009 eV or less in HSE06-D3(BJ) and RPBE (under 1%), and by 0.031 eV in rev-vdW-DF2 (3%). In the 38 quickest of 64 cases that were repeated whole, r²SCAN+rVV10's values differed by a median 0.013 eV (1%). But three of those searches ended with another path or site, and had values up to fourfold, or 1.5 eV, apart. RPBE has no dispersion term, so can put a state that dispersion binds, as it does a large adsorbed molecule, far too high. The methods' agreement is therefore also counted without it. A value “on a cluster” is a hybrid's on the slab, corrected to the named method on a cluster that is cut from it, and so isn't independent of that hybrid's."}, {"for": ["amorphous InGaZnO₄ with 6.9 OH per nm²", "hydroxylated monoclinic HfO₂(-111), with 2.3 terminal OH and 2.3 bridging OH per nm²"], "about": "Plane-wave PAW DFT on slabs in VASP 6.6.1, with no zero-point terms. A learned potential proposed the structures, r²SCAN+rVV10 converged them, and any other method is a single point on those. This sort of step missed our check against measurements. Against 4 measured apparent activation energies, of silanes with silica's OH and of water with Al–CH₃, with zero-point terms added, r²SCAN+rVV10 was off by 0.27 eV on average (31% of their mean size), and too low in 2. On the same structures the error was 0.26 eV (30%) in HSE06-D3(BJ), 0.28 eV (33%) in rev-vdW-DF2, 0.48 eV (56%) in RPBE. Of 5 differences over 0.3 eV between those cases, r²SCAN+rVV10 had the right sign in 3, and was off by 0.45 eV (55%) on average. One reference was measured in supercritical CO₂, and one is our slope through two measured rates. No barrier of a metal precursor, or on a nitride, was checked. As a rough test of energies, one molecule's ligand exchanges in r²SCAN+rVV10 released this share of a whole cycle's measured heat, which includes the film's condensation: 72% for Al₂O₃. These checks, and any counts of repeated searches, are from calculations in our DFT code, another code. On our DFT code's structures for 81 cases, VASP's barriers and energies differed from that code's by a mean 0.016 eV in r²SCAN+rVV10 (1.4% of their mean size), by 0.009 eV or less in HSE06-D3(BJ) and RPBE (under 1%), and by 0.031 eV in rev-vdW-DF2 (3%). In the 38 quickest of 64 cases that were repeated whole, r²SCAN+rVV10's values differed by a median 0.013 eV (1%). But three of those searches ended with another path or site, and had values up to fourfold, or 1.5 eV, apart. RPBE has no dispersion term, so can put a state that dispersion binds, as it does a large adsorbed molecule, far too high. The methods' agreement is therefore also counted without it."}], "members": [{"member": "Si(100)-(2×1), with one H on each dimer atom", "r²SCAN+rVV10": 2.29, "CCSD(T) on a cluster": 2.66, "HSE06-D3(BJ)": 2.2, "rev-vdW-DF2": 2.19, "RPBE": 2.69, "ωB97M-V on a cluster": 2.58}, {"member": "amorphous InGaZnO₄ with 6.9 OH per nm²", "note": "It lies at whichever site of one amorphous patch its own search chose, so a difference from another member can be that of their sites.", "r²SCAN+rVV10": 0.42, "HSE06-D3(BJ)": 0.46, "rev-vdW-DF2": 0.55, "RPBE": 1.45}, {"member": "hydroxylated monoclinic HfO₂(-111), with 2.3 terminal OH and 2.3 bridging OH per nm²", "note": "Its own record lists a doubt. Its saddle is very loose, or another motion's.", "r²SCAN+rVV10": 0.01, "HSE06-D3(BJ)": -0.12, "rev-vdW-DF2": 0.25, "RPBE": 1.16}], "agreement": {"margin": 0.03, "all methods but CCSD(T) on a cluster and RPBE and ωB97M-V on a cluster": {"on_each_member's_sign": {"agree": 2, "disagree": 1}, "on_each_pair's_order": {"agree": 3, "disagree": 0}}, "all methods": {"on_each_member's_sign": {"agree": 2, "disagree": 1}, "on_each_pair's_order": {"agree": 3, "disagree": 0}}, "HSE06-D3(BJ) against r²SCAN+rVV10": {"on_each_member's_sign": {"agree": 2, "disagree": 0, "too_close_to_tell": 1}, "on_each_pair's_order": {"agree": 3, "disagree": 0}, "mean_difference": -0.06, "mean_absolute_difference_as_percent_of_the_mean_size": 9.6, "mean_absolute_difference_in_changes_between_members_as_percent_of_their_mean_size": 7.5}, "rev-vdW-DF2 against r²SCAN+rVV10": {"on_each_member's_sign": {"agree": 2, "disagree": 0, "too_close_to_tell": 1}, "on_each_pair's_order": {"agree": 3, "disagree": 0}, "mean_difference": 0.09, "mean_absolute_difference_as_percent_of_the_mean_size": 17.3, "mean_absolute_difference_in_changes_between_members_as_percent_of_their_mean_size": 14.9}, "RPBE against r²SCAN+rVV10": {"on_each_member's_sign": {"agree": 2, "disagree": 0, "too_close_to_tell": 1}, "on_each_pair's_order": {"agree": 3, "disagree": 0}, "mean_difference": 0.86, "mean_absolute_difference_as_percent_of_the_mean_size": 94.9, "mean_absolute_difference_in_changes_between_members_as_percent_of_their_mean_size": 32.9}}}, {"quantity": "the adsorption energy, in eV", "methods_and_checks": [{"for": ["Si(100)-(2×1), with one H on each dimer atom"], "about": "Plane-wave PAW DFT on slabs in VASP 6.6.1, with no zero-point terms. A learned potential proposed the structures, r²SCAN+rVV10 converged them, and any other method is a single point on those. This sort of step hasn't been checked against measurements. Where 17 of our saddles' energies from the gas were set against experiments, mostly for small molecules on silicon and metals, r²SCAN+rVV10 was off by 0.38 eV on average (70% of their mean size), and too low in 16. On the same structures the error was 0.30 eV (55%) in rev-vdW-DF2, 0.28 eV (51%) in RPBE. These checks, and any counts of repeated searches, are from calculations in our DFT code, another code. On our DFT code's structures for 81 cases, VASP's barriers and energies differed from that code's by a mean 0.016 eV in r²SCAN+rVV10 (1.4% of their mean size), by 0.009 eV or less in HSE06-D3(BJ) and RPBE (under 1%), and by 0.031 eV in rev-vdW-DF2 (3%). In the 38 quickest of 64 cases that were repeated whole, r²SCAN+rVV10's values differed by a median 0.013 eV (1%). But three of those searches ended with another path or site, and had values up to fourfold, or 1.5 eV, apart. RPBE has no dispersion term, so can put a state that dispersion binds, as it does a large adsorbed molecule, far too high. The methods' agreement is therefore also counted without it. A value “on a cluster” is a hybrid's on the slab, corrected to the named method on a cluster that is cut from it, and so isn't independent of that hybrid's."}, {"for": ["amorphous InGaZnO₄ with 6.9 OH per nm²", "hydroxylated monoclinic HfO₂(-111), with 2.3 terminal OH and 2.3 bridging OH per nm²"], "about": "Plane-wave PAW DFT on slabs in VASP 6.6.1, with no zero-point terms. A learned potential proposed the structures, r²SCAN+rVV10 converged them, and any other method is a single point on those. This sort of step missed our check against measurements. Against 4 measured apparent activation energies, of silanes with silica's OH and of water with Al–CH₃, with zero-point terms added, r²SCAN+rVV10 was off by 0.27 eV on average (31% of their mean size), and too low in 2. On the same structures the error was 0.26 eV (30%) in HSE06-D3(BJ), 0.28 eV (33%) in rev-vdW-DF2, 0.48 eV (56%) in RPBE. Of 5 differences over 0.3 eV between those cases, r²SCAN+rVV10 had the right sign in 3, and was off by 0.45 eV (55%) on average. One reference was measured in supercritical CO₂, and one is our slope through two measured rates. No barrier of a metal precursor, or on a nitride, was checked. As a rough test of energies, one molecule's ligand exchanges in r²SCAN+rVV10 released this share of a whole cycle's measured heat, which includes the film's condensation: 72% for Al₂O₃. These checks, and any counts of repeated searches, are from calculations in our DFT code, another code. On our DFT code's structures for 81 cases, VASP's barriers and energies differed from that code's by a mean 0.016 eV in r²SCAN+rVV10 (1.4% of their mean size), by 0.009 eV or less in HSE06-D3(BJ) and RPBE (under 1%), and by 0.031 eV in rev-vdW-DF2 (3%). In the 38 quickest of 64 cases that were repeated whole, r²SCAN+rVV10's values differed by a median 0.013 eV (1%). But three of those searches ended with another path or site, and had values up to fourfold, or 1.5 eV, apart. RPBE has no dispersion term, so can put a state that dispersion binds, as it does a large adsorbed molecule, far too high. The methods' agreement is therefore also counted without it."}], "members": [{"member": "Si(100)-(2×1), with one H on each dimer atom", "r²SCAN+rVV10": -0.2, "CCSD(T) on a cluster": -0.27, "HSE06-D3(BJ)": -0.3, "rev-vdW-DF2": -0.22, "RPBE": 0.18, "ωB97M-V on a cluster": -0.28}, {"member": "amorphous InGaZnO₄ with 6.9 OH per nm²", "note": "It lies at whichever site of one amorphous patch its own search chose, so a difference from another member can be that of their sites.", "r²SCAN+rVV10": -0.38, "HSE06-D3(BJ)": -0.42, "rev-vdW-DF2": -0.33, "RPBE": 0.15}, {"member": "hydroxylated monoclinic HfO₂(-111), with 2.3 terminal OH and 2.3 bridging OH per nm²", "note": "Its own record lists a doubt.", "r²SCAN+rVV10": -0.57, "HSE06-D3(BJ)": -0.73, "rev-vdW-DF2": -0.33, "RPBE": 0.56}], "agreement": {"margin": 0.03, "all methods but CCSD(T) on a cluster and RPBE and ωB97M-V on a cluster": {"on_each_member's_sign": {"agree": 3, "disagree": 0}, "on_each_pair's_order": {"agree": 2, "disagree": 0, "too_close_to_tell": 1}}, "all methods": {"on_each_member's_sign": {"agree": 0, "disagree": 3}, "on_each_pair's_order": {"agree": 0, "disagree": 2, "too_close_to_tell": 1}}, "HSE06-D3(BJ) against r²SCAN+rVV10": {"on_each_member's_sign": {"agree": 3, "disagree": 0}, "on_each_pair's_order": {"agree": 3, "disagree": 0}, "mean_difference": -0.1, "mean_absolute_difference_as_percent_of_the_mean_size": 26.1, "mean_absolute_difference_in_changes_between_members_as_percent_of_their_mean_size": 32.4}, "rev-vdW-DF2 against r²SCAN+rVV10": {"on_each_member's_sign": {"agree": 3, "disagree": 0}, "on_each_pair's_order": {"agree": 2, "disagree": 0, "too_close_to_tell": 1}, "mean_difference": 0.09, "mean_absolute_difference_as_percent_of_the_mean_size": 27.0, "mean_absolute_difference_in_changes_between_members_as_percent_of_their_mean_size": 70.3}, "RPBE against r²SCAN+rVV10": {"on_each_member's_sign": {"agree": 0, "disagree": 3}, "on_each_pair's_order": {"agree": 0, "disagree": 2, "too_close_to_tell": 1}, "mean_difference": 0.68, "mean_absolute_difference_as_percent_of_the_mean_size": 177.4, "mean_absolute_difference_in_changes_between_members_as_percent_of_their_mean_size": 202.7}}}, {"quantity": "the reaction energy, in eV", "methods_and_checks": [{"for": ["Si(100)-(2×1), with one H on each dimer atom"], "about": "Plane-wave PAW DFT on slabs in VASP 6.6.1, with no zero-point terms. A learned potential proposed the structures, r²SCAN+rVV10 converged them, and any other method is a single point on those. This sort of step hasn't been checked against measurements. Where 17 of our saddles' energies from the gas were set against experiments, mostly for small molecules on silicon and metals, r²SCAN+rVV10 was off by 0.38 eV on average (70% of their mean size), and too low in 16. On the same structures the error was 0.30 eV (55%) in rev-vdW-DF2, 0.28 eV (51%) in RPBE. These checks, and any counts of repeated searches, are from calculations in our DFT code, another code. On our DFT code's structures for 81 cases, VASP's barriers and energies differed from that code's by a mean 0.016 eV in r²SCAN+rVV10 (1.4% of their mean size), by 0.009 eV or less in HSE06-D3(BJ) and RPBE (under 1%), and by 0.031 eV in rev-vdW-DF2 (3%). In the 38 quickest of 64 cases that were repeated whole, r²SCAN+rVV10's values differed by a median 0.013 eV (1%). But three of those searches ended with another path or site, and had values up to fourfold, or 1.5 eV, apart. RPBE has no dispersion term, so can put a state that dispersion binds, as it does a large adsorbed molecule, far too high. The methods' agreement is therefore also counted without it. A value “on a cluster” is a hybrid's on the slab, corrected to the named method on a cluster that is cut from it, and so isn't independent of that hybrid's."}, {"for": ["amorphous InGaZnO₄ with 6.9 OH per nm²", "hydroxylated monoclinic HfO₂(-111), with 2.3 terminal OH and 2.3 bridging OH per nm²"], "about": "Plane-wave PAW DFT on slabs in VASP 6.6.1, with no zero-point terms. A learned potential proposed the structures, r²SCAN+rVV10 converged them, and any other method is a single point on those. This sort of step missed our check against measurements. Against 4 measured apparent activation energies, of silanes with silica's OH and of water with Al–CH₃, with zero-point terms added, r²SCAN+rVV10 was off by 0.27 eV on average (31% of their mean size), and too low in 2. On the same structures the error was 0.26 eV (30%) in HSE06-D3(BJ), 0.28 eV (33%) in rev-vdW-DF2, 0.48 eV (56%) in RPBE. Of 5 differences over 0.3 eV between those cases, r²SCAN+rVV10 had the right sign in 3, and was off by 0.45 eV (55%) on average. One reference was measured in supercritical CO₂, and one is our slope through two measured rates. No barrier of a metal precursor, or on a nitride, was checked. As a rough test of energies, one molecule's ligand exchanges in r²SCAN+rVV10 released this share of a whole cycle's measured heat, which includes the film's condensation: 72% for Al₂O₃. These checks, and any counts of repeated searches, are from calculations in our DFT code, another code. On our DFT code's structures for 81 cases, VASP's barriers and energies differed from that code's by a mean 0.016 eV in r²SCAN+rVV10 (1.4% of their mean size), by 0.009 eV or less in HSE06-D3(BJ) and RPBE (under 1%), and by 0.031 eV in rev-vdW-DF2 (3%). In the 38 quickest of 64 cases that were repeated whole, r²SCAN+rVV10's values differed by a median 0.013 eV (1%). But three of those searches ended with another path or site, and had values up to fourfold, or 1.5 eV, apart. RPBE has no dispersion term, so can put a state that dispersion binds, as it does a large adsorbed molecule, far too high. The methods' agreement is therefore also counted without it."}], "members": [{"member": "Si(100)-(2×1), with one H on each dimer atom", "r²SCAN+rVV10": -0.17, "CCSD(T) on a cluster": -0.15, "HSE06-D3(BJ)": -0.27, "rev-vdW-DF2": -0.24, "RPBE": 0.02, "ωB97M-V on a cluster": -0.12}, {"member": "amorphous InGaZnO₄ with 6.9 OH per nm²", "note": "It lies at whichever site of one amorphous patch its own search chose, so a difference from another member can be that of their sites.", "r²SCAN+rVV10": -1.05, "HSE06-D3(BJ)": -1.05, "rev-vdW-DF2": -1.0, "RPBE": -0.61}, {"member": "hydroxylated monoclinic HfO₂(-111), with 2.3 terminal OH and 2.3 bridging OH per nm²", "note": "Its own record lists a doubt. In rev-vdW-DF2 and RPBE another of its products lies lower.", "r²SCAN+rVV10": -1.22, "HSE06-D3(BJ)": -1.3, "rev-vdW-DF2": -0.96, "RPBE": -0.23}], "agreement": {"margin": 0.03, "all methods but CCSD(T) on a cluster and RPBE and ωB97M-V on a cluster": {"on_each_member's_sign": {"agree": 3, "disagree": 0}, "on_each_pair's_order": {"agree": 2, "disagree": 1}}, "all methods": {"on_each_member's_sign": {"agree": 2, "disagree": 0, "too_close_to_tell": 1}, "on_each_pair's_order": {"agree": 2, "disagree": 1}}, "HSE06-D3(BJ) against r²SCAN+rVV10": {"on_each_member's_sign": {"agree": 3, "disagree": 0}, "on_each_pair's_order": {"agree": 3, "disagree": 0}, "mean_difference": -0.06, "mean_absolute_difference_as_percent_of_the_mean_size": 7.4, "mean_absolute_difference_in_changes_between_members_as_percent_of_their_mean_size": 9.5}, "rev-vdW-DF2 against r²SCAN+rVV10": {"on_each_member's_sign": {"agree": 3, "disagree": 0}, "on_each_pair's_order": {"agree": 2, "disagree": 1}, "mean_difference": 0.08, "mean_absolute_difference_as_percent_of_the_mean_size": 15.6, "mean_absolute_difference_in_changes_between_members_as_percent_of_their_mean_size": 31.4}, "RPBE against r²SCAN+rVV10": {"on_each_member's_sign": {"agree": 2, "disagree": 0, "too_close_to_tell": 1}, "on_each_pair's_order": {"agree": 2, "disagree": 1}, "mean_difference": 0.54, "mean_absolute_difference_as_percent_of_the_mean_size": 66.4, "mean_absolute_difference_in_changes_between_members_as_percent_of_their_mean_size": 76.2}}}]}